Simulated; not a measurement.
{"formula": "Cu2InVS4", "space_group": "Ama2", "property": "relaxed structure and formation energy", "method": {"name": "r²SCAN", "program": "dft", "known_error": "On compounds other than oxides and halides in our tests, it missed measured formation enthalpies by 0.06 eV per atom and volumes by 1.6% on average. Its competing phases and elements may have used any of our builds. Put on one zero, their energies agreed within 0.13 meV per atom in nine of ten, but about one magnetic run in fifty ended in another state."}, "notes": ["The hull is built from a list of measured and predicted phases of these elements, in the same method. Most of those were relaxed by a learned potential and then loosely by DFT, which in a few left the potential's cell as it was.", "In our tests the cohesive energies of 22 transition metals missed by 0.4 eV per atom on average, and a compound carries its elements' errors in proportion.", "A label such as Cu1 counts that element's sites, in the structure's order.", "Our list of phases has no other structure of this formula, so none was compared.", "r²SCAN puts Cu's and Ag's filled d levels too high, so such a compound's gap is typically 0.6 to 1.1 eV too narrow, and can close."], "values": {"formation_energy_eV_per_atom": -0.672, "energy_above_hull_meV_per_atom": 113, "cohesive_energy_eV_per_atom": 4.01, "band_gap_eV": 1.26, "gap_is_direct": false, "least_direct_gap_eV": 1.37, "density_g_per_cm3": 3.89, "volume_Å3_per_atom": 22.47, "magnetic_order": "none", "dimensions_of_bonding": 3, "is_polar": true, "nearest_neighbours_Å": {"V–S": 2.15, "Cu–S": 2.28, "In–S": 2.94}, "neighbours": {"Cu1 and Cu2": "4 S at 2.28 to 2.30 Å and 2 V at 2.68 to 2.69 Å [CuS₄ tetrahedron, angles 103 to 117°]", "In": "3 S (1 at 2.94 and 2 at 3.03 Å) [InS₃ trigonal pyramid; 1 more S at 3.56 Å]", "V": "4 S (1 at 2.15, 2 at 2.19 and 1 at 2.22 Å) and 4 Cu (2 at 2.68 and 2 at 2.69 Å) [VS₄ tetrahedron]", "S1": "1 V at 2.22 Å and 3 Cu (2 at 2.28 and 1 at 2.30 Å)", "S2": "1 V at 2.15 Å, 1 Cu at 2.28 Å (V–S–Cu 75°) and 1 In at 2.94 Å", "S3": "1 V at 2.19 Å, 2 Cu at 2.28 and 2.29 Å and 1 In at 3.03 Å"}, "shortest_distances_of_other_pairs_Å": {"Cu–Cu": 3.67, "Cu–In": 3.86, "In–V": 3.98}, "lowest_mixture_of_other_formulas": [{"formula": "CuInS2", "space_group": "I-42d", "share_of_atoms": 0.5, "formation_energy_eV_per_atom": -0.64, "structure_is_from": "the Materials Project"}, {"formula": "Cu3VS4", "space_group": "P-43m", "share_of_atoms": 0.25, "formation_energy_eV_per_atom": -0.718, "structure_is_from": "the Materials Project"}, {"formula": "V3S4", "space_group": "C2/m", "share_of_atoms": 0.219, "formation_energy_eV_per_atom": -1.304, "structure_is_from": "the Materials Project"}, {"formula": "Cu", "share_of_atoms": 0.031}], "energy_above_that_mixture_meV_per_atom": 113}, "structure": {"cell": {"a": 7.333, "b": 18.231, "c": 5.378}, "sites": [["Cu", "4a", 0, 0, 0], ["Cu", "4b", 0.25, 0.1075, 0.4869], ["In", "4b", 0.25, 0.316, 0.3644], ["V", "4b", 0.25, 0.1075, 0.9862], ["S", "4b", 0.25, 0.0081, 0.749], ["S", "4b", 0.25, 0.2039, 0.7567], ["S", "8c", 0.006, 0.1066, 0.2208]], "relaxed_in": "r²SCAN", "before_relaxation": {"source": "a calculated one from the Open Quantum Materials Database", "space_group": "Ama2", "cell": {"a": 7.33, "b": 17.927, "c": 5.379}, "sites": [["Cu", "4a", 0, 0, 0], ["Cu", "4b", 0.25, 0.1112, 0.4849], ["In", "4b", 0.25, 0.3134, 0.317], ["V", "4b", 0.25, 0.1097, 0.9847], ["S", "4b", 0.25, 0.0083, 0.7448], ["S", "4b", 0.25, 0.2096, 0.7577], ["S", "8c", 0.004, 0.1098, 0.2189]]}}, "notes_on_the_results": {"notes": ["DFT reaches this structure both by itself and after a learned potential has taken the relaxation's first steps. No distortion of lower symmetry was looked for, except any that an order of spins or orbitals brings, so the crystal may be unstable against one.", "Through its 4 S, Cu1 shares edges with 2 V, and corners with 6 Cu (Cu–S–Cu 107 to 114°) and 2 In. Through its 4 S, Cu2 shares edges with 2 V, and corners with 4 Cu (Cu–S–Cu 110 to 114°) and 3 In. Through its 3 S, In shares corners with 5 Cu and 3 V. Through its 4 S, V shares edges with 4 Cu, and corners with 3 In.", "The formation energy is relative to fcc Cu, tetragonal In, bcc V and orthorhombic S₈.", "No moments survive from a start with parallel spins.", "The band gap is indirect, from the zone-boundary point k = (0, 0.5, 0.5) to Γ. The least direct gap lies at the zone-boundary point k = (0, 0.5, 0.5). Here k is in the reciprocal axes of the conventional cell."]}, "run_times": {"relaxation_and_ground_state": ["The learned potential PET-OMat, first guess at the structure, which DFT may not use (16 atoms): 23 s on 4 vCPUs (AMD EPYC).", "r²SCAN single point, 2 runs (16 atoms, 36 k-points, spin-polarised): 37 to 38 s each on 4 vCPUs (AMD EPYC).", "r²SCAN relaxation, 2 runs (16 atoms): 14 s (36 k-points, 6 steps) and 14 s (135 k-points, 2 steps) on 16 vCPUs (AMD EPYC).", "r²SCAN relaxation, 2 runs (16 atoms, 24 k-points): 24 s (4 steps) and 29 s (5 steps) on 4 vCPUs (AMD EPYC).", "r²SCAN single point with band energies, 2 runs (16 atoms, 36 k-points): 11 s (bands at 35 k-points) and 24 s (bands at 63 k-points) on 16 vCPUs (AMD EPYC).", "Together these used 27 vCPU-minutes."]}}